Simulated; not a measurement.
{"formula": "KMnMo2O8", "space_group": "P-1", "property": "electric field gradients and quadrupole couplings", "method": {"name": "r²SCAN+U (U = 1.7 eV on Mn and 2.7 eV on Mo)", "program": "dft", "known_error": "In our tests on 74 crystals, none a known magnet or with a U, 83 quadrupole couplings lay typically 10% from the measured ones, but small ones can be far off, and in four salts with nearly degenerate d orbitals Fe's Mössbauer splittings were mostly 1.6 to 3 times too large."}, "notes": ["The gradients are for atoms at rest. Vzz is the tensor's principal value of largest size. A coupling is the size of eQVzz/h, for the isotope's tabulated quadrupole moment Q (Stone, IAEA, INDC(NDS)-0833, 2021). A site's number counts its element's sites in the structure's order.", "The gradients are those of the magnetic state, whose order, uneven filling of the orbitals or slight distortion can give a site a gradient or an asymmetry that the structure's symmetry forbids. Where it makes a site's atoms differ, the largest is given. An NQR line leaves out the hyperfine field of that order, which would split it.", "The remaining notes are on the crystal's structure and ground state.", "In our tests on oxides, the gap in r²SCAN with a U missed measured ones by 0.5 eV on average, and was about as often too wide as too narrow.", "r²SCAN+U can choose the wrong magnetic order, or give one to a crystal that really has none."], "caution": "The crystal's structure or ground state is in some doubt; see the notes after the results.", "structure": {"cell": {"a": 5.227, "b": 5.321, "c": 7.678, "alpha": 84.51, "beta": 87.4, "gamma": 67.42}, "sites": [["K", "1a", 0, 0, 0], ["Mn", "1b", 0, 0, 0.5], ["Mo", "2i", 0.3833, 0.3623, 0.2892], ["O", "2i", 0.2434, 0.7986, 0.6884], ["O", "2i", 0.2143, 0.2173, 0.4523], ["O", "2i", 0.267, 0.7148, 0.3129], ["O", "2i", 0.3045, 0.3201, 0.0817]], "relaxed_in": "r²SCAN+U (U = 1.7 eV on Mn and 2.7 eV on Mo)", "starting_structure": "a calculated one from the Open Quantum Materials Database"}, "values": {"sites": {"K": {"Vzz_1e21_V_per_m2": -2.27, "asymmetry": 0.33, "isotope": "39K", "quadrupole_coupling_size_MHz": 3.31, "highest_NQR_line_MHz": 1.68}, "Mn": {"Vzz_1e21_V_per_m2": -2.62, "asymmetry": 0.1, "Vzz_axis": "at 89° to its shortest bond (to O)", "isotope": "55Mn", "quadrupole_coupling_size_MHz": 20.9, "highest_NQR_line_MHz": 6.26}, "Mo": {"Vzz_1e21_V_per_m2": -2.37, "asymmetry": 0.39, "isotope": "95Mo", "quadrupole_coupling_size_MHz": 1.26, "highest_NQR_line_MHz": 0.368}, "O1": {"Vzz_1e21_V_per_m2": 5.59, "asymmetry": 0.33, "isotope": "17O", "quadrupole_coupling_size_MHz": 3.46, "highest_NQR_line_MHz": 1.02}, "O2": {"Vzz_1e21_V_per_m2": 5.16, "asymmetry": 0.15, "isotope": "17O", "quadrupole_coupling_size_MHz": 3.19, "highest_NQR_line_MHz": 0.953}, "O3": {"Vzz_1e21_V_per_m2": 3.02, "asymmetry": 0.52, "isotope": "17O", "quadrupole_coupling_size_MHz": 1.87, "highest_NQR_line_MHz": 0.535}, "O4": {"Vzz_1e21_V_per_m2": -1.31, "asymmetry": 0.17, "isotope": "17O", "quadrupole_coupling_size_MHz": 0.813, "highest_NQR_line_MHz": 0.242}}}, "ground_state": {"method": "r²SCAN+U", "program": "dft", "energy_above_hull_meV_per_atom": 1, "magnetic_order": "antiferromagnetic"}, "notes_on_the_results": {"notes": ["By Löwdin's projections, Mn's d orbitals hold 4.96 electrons, and dxy + dx²−y² − (dxz + dyz)/2 − dz² is −0.42, with z along the axis of Vzz. These counts move charge from anions to cations, so they compare only between sites with like neighbours, and to about 0.03 electron. A positive imbalance makes Vzz more positive, but uneven p orbitals, which aren't counted, often outweigh it.", "The remaining notes are on the crystal's structure and ground state.", "The electrons with a U may settle in several states, and this is the lowest that a search found in this cell."]}, "run_times": {"this_property": ["r²SCAN+U single point with electric field gradients (24 atoms, 112 k-points, spin-polarised): 97 s on 16 vCPUs (Intel Xeon).", "r²SCAN+U single point (24 atoms, 112 k-points, spin-polarised): 2.0 min on 16 vCPUs (Intel Xeon).", "Together these used 58 vCPU-minutes."]}}